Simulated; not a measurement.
{"formula": "Mg(HSO4)2", "space_group": "P2_1/c", "property": "dielectric response", "method": {"name": "r²SCAN perturbation theory, at 0 K", "program": "dft"}, "notes": ["Harmonic stretches of bonds to H lie several per cent above the real ones.", "Any group that turns in the real crystal, and would add to the static permittivity, is held here in one orientation.", "The indices and the reflectance, at normal incidence, hold well below the gap and above the vibrations, and the polarisability is by Clausius and Mossotti's relation. A single permittivity is a mean over directions, and the single index and the reflectance follow from the mean electronic permittivity. The principal indices are listed lowest first, and the birefringence is their spread.", "Tensors have x along a and y in the plane of a and b, and a Born tensor is that of the atom at its site's listed position, with a row for each direction of the field. An element's sites are numbered in the structure's order.", "The listed frequencies are harmonic, at Γ and transverse, with each degenerate set given once. Stability away from Γ wasn't calculated.", "The remaining notes are on the crystal's structure and ground state.", "The gap in r²SCAN is typically 20 to 30% too narrow, by our tests."], "values": {"static_permittivity": 4.61, "electronic_permittivity": 2.3, "ionic_permittivity": 2.32, "refractive_index": 1.52, "principal_refractive_indices": [1.493, 1.51, 1.542], "birefringence": 0.049, "reflectance_below_the_gap": 0.042, "electronic_polarisability_Å3_per_formula_unit": 10.5, "static_permittivity_tensor": [[4.98, 0, 0.27], [0, 5.0, 0], [0.27, 0, 3.87]], "electronic_permittivity_tensor": [[2.28, 0, 0.01], [0, 2.38, 0], [0.01, 0, 2.23]], "born_charges_e": [{"site": "Mg", "mean": 2.35, "tensor": [[2.5, 0.15, -0.19], [0.19, 2.3, 0.15], [0.3, -0.18, 2.25]]}, {"site": "H", "mean": 0.68, "tensor": [[0.57, -0.32, 0.19], [-0.41, 1.06, -0.37], [0.05, -0.05, 0.4]]}, {"site": "S", "mean": 3.49, "tensor": [[3.48, -0.03, -0.06], [-0.12, 3.74, -0.16], [-0.15, -0.26, 3.25]]}, {"site": "O1", "mean": -1.35, "tensor": [[-1.95, -0.45, 0.34], [-0.44, -1.07, 0.18], [0.34, 0.23, -1.02]]}, {"site": "O2", "mean": -1.48, "tensor": [[-0.94, 0.09, -0.11], [0.13, -2.38, -0.38], [-0.08, -0.44, -1.11]]}, {"site": "O3", "mean": -1.18, "tensor": [[-0.93, 0.4, 0.27], [0.48, -1.45, -0.33], [0.28, -0.37, -1.17]]}, {"site": "O4", "mean": -1.33, "tensor": [[-1.48, -0.23, -0.53], [-0.26, -1.04, -0.18], [-0.59, -0.24, -1.48]]}], "infrared_active_frequencies_cm-1": [65, 115, 119, 140, 160, 164, 169, 190, 213, 290, 297, 316, 316, 348, 368, 414, 422, 433, 435, 558, 566, 572, 580, 600, 610, 634, 638, 887, 893, 1081, 1092, 1152, 1215, 1244, 1248, 1260, 1322, 3283, 3342], "permittivity_that_each_adds": [0.0, 0.06, 0.02, 0.11, 0.04, 0.12, 0.06, 0.1, 0.02, 0.12, 0.18, 0.14, 0.33, 0.06, 0.22, 0.01, 0.01, 0.03, 0.01, 0.01, 0.0, 0.1, 0.02, 0.02, 0.01, 0.01, 0.04, 0.07, 0.04, 0.05, 0.03, 0.02, 0.08, 0.1, 0.01, 0.0, 0.04, 0.03, 0.01], "other_optical_frequencies_cm-1": [62, 89, 90, 125, 138, 155, 165, 166, 193, 217, 217, 266, 394, 413, 430, 445, 562, 573, 573, 582, 599, 611, 624, 649, 893, 919, 1089, 1117, 1190, 1196, 1221, 1251, 1288, 1372, 3279, 3317], "highest_polar_longitudinal_frequency_cm-1": 3358}, "structure": {"cell": {"a": 4.936, "b": 8.269, "c": 8.075, "beta": 117.33}, "sites": [["Mg", "2a", 0, 0, 0], ["H", "4e", 0.4295, -0.0213, 0.6432], ["S", "4e", 0.3333, 0.1758, 0.772], ["O", "4e", 0.0848, 0.1182, 0.8048], ["O", "4e", 0.2914, 0.1551, 0.2111], ["O", "4e", 0.3217, 0.0831, 0.6004], ["O", "4e", 0.3679, 0.6502, 0.5701]], "relaxed_in": "r²SCAN", "starting_structure": "a measured one from the Crystallography Open Database"}, "ground_state": {"method": "r²SCAN", "program": "dft", "energy_above_hull_meV_per_atom": 0, "magnetic_order": "none"}, "notes_on_the_results": {"notes": ["Of the 2.32 that the ions add to the mean permittivity, 0.33 comes from the vibration at 316 cm⁻¹ (kinetic energy 81% Mg and 18% O) and 0.22 from that at 368 cm⁻¹ (69% Mg and 23% O). The lowest vibration that adds 0.1 or more is at 140 cm⁻¹ (64% O and 28% S), and adds 0.11. The polar vibrations' mean frequency, weighted by what each adds and taken over inverse squares, is 281 cm⁻¹. That leaves out those under 140 cm⁻¹, which together add only 0.09.", "The lowest optical vibration's kinetic energy is 69% O and 31% S, and the highest one's 94% H.", "The structure's symmetry forbids piezoelectricity."], "on_the_method": {"known_error": "In our tests against measurements, in r²SCAN, electronic permittivities of main-group and closed-shell compounds were typically 4% too high (65 crystals), and static ones under 20 were 4% off (85, mostly measured at room temperature), but no tested crystal was molecular or hydrogen-bonded."}}, "run_times": {"this_property": ["r²SCAN DFPT Γ-point phonons, permittivity and Born charges with their ground state (26 atoms, 36 k-points, further k-points of its own for the field's response): 46 s on 16 vCPUs (AMD EPYC)."]}}